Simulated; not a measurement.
{"formula": "Ge4Te3Se", "space_group": "R3m", "property": "shifts of the vibrations at Γ with pressure", "method": {"name": "harmonic modes at Γ, from force constants by displacements in r²SCAN+rVV10, in cells with 1% less and more volume, with the shape and atoms relaxed", "program": "The DFT code, with our own scripts for the modes and their slopes", "known_error": "In our tests on 14 insulators without moments, half of 62 measured slopes, all under 10 cm⁻¹ per GPa, were met within 0.4, and nine in ten within 1.1."}, "notes": ["A Grüneisen parameter is −d ln ν/d ln V, and a slope is that times the frequency over the bulk modulus, both at zero pressure and 0 K.", "In our tests, two codes' Grüneisen parameters differed by up to 0.15 for lines above 170 cm⁻¹, and mostly by up to 0.4 for those from 90 to 150, and none under 90 was compared. For a line near 90 cm⁻¹ that pressure softens fast, they were −5.9 and −4.4.", "Polar modes are taken at their transverse frequencies.", "The values leave out spin–orbit coupling.", "The remaining notes are on the crystal's structure and ground state.", "The ground state's two gaps alone don't show whether spin–orbit coupling has inverted the bands."], "caution": "The crystal's structure or ground state is in some doubt; see the notes after the results.", "values": {"highest_mode_slope_cm-1_per_GPa": -3.1, "highest_mode_gruneisen_parameter": -0.61, "least_gruneisen_parameter_of_modes_from_50_cm-1": -1.5, "modes": [{"frequency_cm-1": 57, "symmetry": "A2", "allowed_in": "neither Raman nor infrared", "gruneisen_parameter": -0.1, "slope_cm-1_per_GPa": -0.1, "kinetic_energy_and_motion": "Te 54%, Ge 46%"}, {"frequency_cm-1": 57, "symmetry": "E", "allowed_in": "Raman and infrared", "gruneisen_parameter": 0.2, "slope_cm-1_per_GPa": 0.3, "kinetic_energy_and_motion": "Ge 49%, Te 48%"}, {"frequency_cm-1": 61, "symmetry": "E", "allowed_in": "Raman and infrared", "gruneisen_parameter": 0.7, "slope_cm-1_per_GPa": 1.3, "kinetic_energy_and_motion": "Te 51%, Ge 38%"}, {"frequency_cm-1": 64, "symmetry": "A1", "allowed_in": "Raman and infrared", "gruneisen_parameter": 0.5, "slope_cm-1_per_GPa": 0.8, "kinetic_energy_and_motion": "Ge 46%, Se 28%, Te 27%"}, {"frequency_cm-1": 84, "symmetry": "E", "allowed_in": "Raman and infrared", "gruneisen_parameter": 0.2, "slope_cm-1_per_GPa": 0.5, "kinetic_energy_and_motion": "Te 54%, Ge 31%"}, {"frequency_cm-1": 85, "symmetry": "A2", "allowed_in": "neither Raman nor infrared", "gruneisen_parameter": 1.9, "slope_cm-1_per_GPa": 4.7, "kinetic_energy_and_motion": "Ge 54%, Te 46%"}, {"frequency_cm-1": 86, "symmetry": "A1", "allowed_in": "Raman and infrared", "gruneisen_parameter": 0.0, "slope_cm-1_per_GPa": 0.1, "kinetic_energy_and_motion": "Te 43%, Ge 39%, Se 19%"}, {"frequency_cm-1": 90, "symmetry": "E", "allowed_in": "Raman and infrared", "gruneisen_parameter": -1.5, "slope_cm-1_per_GPa": -3.8, "kinetic_energy_and_motion": "Ge 74%, Te 20%"}, {"frequency_cm-1": 109, "symmetry": "E", "allowed_in": "Raman and infrared", "gruneisen_parameter": 0.5, "slope_cm-1_per_GPa": 1.5, "kinetic_energy_and_motion": "Ge 49%, Te 42%"}, {"frequency_cm-1": 117, "symmetry": "A1", "allowed_in": "Raman and infrared", "gruneisen_parameter": -0.1, "slope_cm-1_per_GPa": -0.5, "kinetic_energy_and_motion": "Ge 67%, Te 32%"}, {"frequency_cm-1": 122, "symmetry": "E", "allowed_in": "Raman and infrared", "gruneisen_parameter": -0.4, "slope_cm-1_per_GPa": -1.3, "kinetic_energy_and_motion": "Ge 71%, Te 27%"}, {"frequency_cm-1": 140, "symmetry": "A1", "allowed_in": "Raman and infrared", "gruneisen_parameter": -1.2, "slope_cm-1_per_GPa": -5.0, "kinetic_energy_and_motion": "Ge 57%, Te 43%"}, {"frequency_cm-1": 154, "symmetry": "E", "allowed_in": "Raman and infrared", "gruneisen_parameter": -0.7, "slope_cm-1_per_GPa": -2.9, "kinetic_energy_and_motion": "Ge 49%, Se 45%; stretches Ge–Se"}, {"frequency_cm-1": 176, "symmetry": "A1", "allowed_in": "Raman and infrared", "gruneisen_parameter": -0.61, "slope_cm-1_per_GPa": -3.1, "kinetic_energy_and_motion": "Ge 54%, Se 42%; stretches Ge–Se"}], "bulk_modulus_GPa": 35, "percent_change_of_axes_for_1_percent_of_volume": {"a": 0.16, "c": 0.69}}, "structure": {"cell": {"a": 8.236, "c": 10.785}, "sites": [["Ge", "3a", 0, 0, 0], ["Ge", "9b", 0.1575, 0.8425, 0.3335], ["Te", "9b", 0.1664, 0.8336, 0.802], ["Se", "3a", 0, 0, 0.4559]], "relaxed_in": "r²SCAN+rVV10", "starting_structure": "an ordered model of a disordered alloy, made by putting other elements into a structure from the Materials Project or the Crystallography Open Database and relaxing it with the learned potential PET-OMat"}, "ground_state": {"method": "r²SCAN+rVV10", "program": "dft", "energy_above_hull_meV_per_atom": 47, "magnetic_order": "none"}, "notes_on_the_results": {"notes": ["A separate calculation of its harmonic spectrum, by frozen waves, found no imaginary mode at its own wavevectors.", "The remaining notes are on the crystal's structure and ground state.", "In r²SCAN+rVV10, a gap as narrow as this crystal's is often half the real one, or less."]}, "run_times": {"this_property": ["r²SCAN+rVV10 relaxation in a fixed cell, 7 runs (8 atoms, 196 k-points): from 6 s (1 step) to 14 s (5 steps) on 16 vCPUs (AMD EPYC), summing to 57 s.", "r²SCAN+rVV10 finite-difference Γ-point phonons with their ground state, 4 runs (8 atoms): from 82 s (196 k-points) to 3.7 min (686 k-points) on 16 vCPUs (AMD EPYC), summing to 12 min.", "Together these used 3.5 vCPU-hours."]}}